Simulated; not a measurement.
{"formula": "Ba2Ag3InBi4", "space_group": "P-4m2", "property": "Bader charges", "method": {"name": "r²SCAN+rVV10, with Bader's analysis of the density", "program": "our DFT code", "known_error": "In our tests on over 100 crystals, our DFT code's and VASP's mean charges of an element differed by 0.01 e in the median, and by about 0.3 e at most, in perchlorates, where our DFT code's match a calculation with all the electrons."}, "notes": ["Sites are numbered by element in the order of the structure's list, and are given only where an element's atoms differ by 0.05 e or more.", "A Bader charge is not an oxidation state: in a salt it's usually smaller, and in an alloy it also counts how the atoms share the space.", "Our own script averages the atoms' charges, and gives any maximum of the density on a bond between two like atoms of a non-metal or metalloid to those atoms.", "Electrons between the atoms, as in an electride, count as an atom's unless the density has a maximum there.", "The values leave out spin–orbit coupling."], "structure": {"cell": {"a": 5.084, "c": 11.666}, "sites": [["Ba", "2g", 0, 0.5, 0.2552], ["Ag", "1a", 0, 0, 0], ["Ag", "2g", 0, 0.5, 0.6237], ["In", "1b", 0.5, 0.5, 0], ["Bi", "1c", 0.5, 0.5, 0.5], ["Bi", "1d", 0, 0, 0.5], ["Bi", "2g", 0, 0.5, 0.8639]], "relaxed_in": "r²SCAN+rVV10", "starting_structure": "a calculated one from the Alexandria database"}, "values": {"mean_charges_e": {"Ba": 1.33, "Ag": -0.28, "In": 0.15, "Bi": -0.49}, "charges_of_unlike_sites_e": {"Ag1": -0.21, "Ag2": -0.31, "Bi1": -0.33, "Bi2": -0.34, "Bi3": -0.64}, "mean_basin_volumes_Å3": {"Ba": 30.1, "Ag": 24.6, "In": 27.1, "Bi": 35.1}}, "ground_state": {"method": "r²SCAN+rVV10", "program": "our DFT code", "energy_above_hull_meV_per_atom": 52, "magnetic_order": "none"}, "run_times": {"this_property": ["Our DFT code, r²SCAN+rVV10 single point with Bader charges (10 atoms, 294 k-points): 31 s on 4 vCPUs (AMD EPYC)."]}}